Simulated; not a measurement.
{"formula": "HfSiO4", "space_group": "I4_1/amd", "property": "a dopant's or impurity's charge states, levels and formation energy", "of": {"defect": "S on O's site"}, "series": ["Guests on O's site in HfSiO4 (I4_1/amd)", "S on O's site in different crystals"], "results": {"r²SCAN": {"method": {"name": "r²SCAN supercell at one k-point, searched from several starting structures in PBEsol, corrected for its size, and set against HSE06's band edges, with the energies of the states that are stable or nearly so from a larger supercell of 252 atoms", "program": "VASP 6.6.1 for the supercells and the alignment of the band edges, and our DFT code for the host's permittivities, gap in HSE06 and competing phases, with our own scripts for the search, the relaxations and the size correction", "known_error": "As it's run here, against 16 measured levels of s and p elements on a site (12 in Si or Ge), this method was 0.09 eV off on average, or 7% of the gap (34% at worst), where guessing mid-gap is 31% off. That passed our mark. It gave no value for 2 more. The tests of the method as it's run here weren't blind: the calculation, and our rules for which values count, were refined after results on those cases had been seen, though nothing was fitted to them. Formation energies were checked only for 8 interstitial 3d metals in Si, and were 0.43 eV (16%) from measured ones on average, and mostly too low.", "formation_energies": "They are VASP's, all lowered by 0.04 eV, which is our DFT code's difference from it on single points at a charge of 0, each with its own elements. That is because VASP's PAW files here are lighter. At a charge of +4 the shifted energy still lies about 0.15 eV above our DFT code's."}, "values": {"host_band_gap_in_HSE06_eV": 7.25, "stable_charges": [4, 2, 1, 0, -2], "further_charges_may_be_stable": true, "transition_levels": [{"charges": "+4/+2", "above_valence_band_eV": 1.25, "below_conduction_band_eV": 6.0}, {"charges": "+2/+1", "above_valence_band_eV": 1.66, "below_conduction_band_eV": 5.59}, {"charges": "+1/0", "above_valence_band_eV": 1.67, "below_conduction_band_eV": 5.57}, {"charges": "0/-2", "above_valence_band_eV": 6.05, "below_conduction_band_eV": 1.19}], "formation_energy_with_fermi_level_at_valence_band_top_eV": {"+4": -3.22, "+3": -1.48, "+2": -0.73, "+1": 0.93, "0": 2.6, "-1": 9.11, "-2": 14.71}, "formation_energy_with_fermi_level_in_mid_gap_eV": 2.6, "growth_for_these_energies": {"favours_the_defect": "most", "chemical_potentials_from_elements_at_0_K_eV": {"S": 0.0, "O": -3.12}, "in_equilibrium_with": ["solid HfS₂ from the Materials Project", "solid SiO₂ from the Materials Project"]}, "unpaired_electrons": {"+4": 0, "+2": 0, "+1": 1, "0": 0, "-2": 0}, "capture_of_a_carrier": {"charge_before": 4, "captures": "electron", "zero_phonon_line_eV": 5.5, "relaxation_energy_eV": 2.83, "mean_phonon_energy_meV": 52, "huang_rhys_factor": 54.4, "classical_barrier_to_nonradiative_capture_eV": 0.63, "emission_peak_if_radiative_eV": 2.68, "emission_width_at_300_K_eV": 1.03}}, "bader_charges": {"method": "Bader's partition of r²SCAN's density in our DFT code, on VASP's structures and spins, in units of e. They are usually much smaller than formal charges.", "by_the_cell's_charge": {"+4": {"guest": 1.13, "atom_that_it_replaces": -1.53, "nearest_neighbours": [{"element": "O", "count": 2, "mean_charge": -1.39, "in_the_perfect_crystal": -1.53}]}, "+2": {"guest": -0.2, "atom_that_it_replaces": -1.53, "nearest_neighbours": [{"element": "O", "count": 1, "mean_charge": -1.35, "in_the_perfect_crystal": -1.53}]}, "+1": {"guest": -0.79, "atom_that_it_replaces": -1.53, "nearest_neighbours": [{"element": "Hf", "count": 2, "mean_charge": 2.73, "in_the_perfect_crystal": 2.81}, {"element": "Si", "count": 1, "mean_charge": 3.26, "in_the_perfect_crystal": 3.32}]}, "0": {"guest": -1.31, "atom_that_it_replaces": -1.53, "nearest_neighbours": [{"element": "Hf", "count": 2, "mean_charge": 2.72, "in_the_perfect_crystal": 2.81}, {"element": "Si", "count": 1, "mean_charge": 3.26, "in_the_perfect_crystal": 3.32}]}, "−2": {"guest": -1.17, "atom_that_it_replaces": -1.53, "nearest_neighbours": [{"element": "Hf", "count": 2, "mean_charge": 2.68, "in_the_perfect_crystal": 2.81}, {"element": "Si", "count": 1, "mean_charge": 1.98, "in_the_perfect_crystal": 3.32}, {"element": "O", "count": 4, "mean_charge": -1.51, "in_the_perfect_crystal": -1.53}]}}}, "second_code": {"method": "Our DFT code repeated the stable states in r²SCAN as single points on VASP's structures and spins, with its own PAW files and its own energies of the elements. It then searched each for a lower electronic state, with the spin free and the atoms held. The structures, the band edges, any change in a larger supercell and any hydrogen-like estimate are taken from the first calculation, so those aren't checked.", "levels_above_valence_band": {"(+4/+2)": {"VASP_eV": 1.25, "dft_eV": 1.29, "difference_as_percent_of_the_gap": 0.6}, "(+2/+1)": {"VASP_eV": 1.66, "dft_eV": 1.72, "difference_as_percent_of_the_gap": 0.9}, "(+1/0)": {"VASP_eV": 1.67, "dft_eV": 1.68, "difference_as_percent_of_the_gap": 0.1}, "(0/−2)": {"VASP_eV": 6.05, "dft_eV": 6.08, "difference_as_percent_of_the_gap": 0.3}}, "formation_energy_from_the_elements_in_mid_gap": {"VASP_eV": 5.76, "dft_eV": 5.72, "difference_as_percent": -0.7}, "search_by_charge": {"+4": "It found no state more than 0.05 eV lower.", "+2": "It found no state more than 0.05 eV lower.", "+1": "It found no state more than 0.05 eV lower.", "0": "It found no state more than 0.05 eV lower.", "−2": "It found no state more than 0.05 eV lower."}}, "g0w0": {"method": "Our DFT code ran G₀W₀ from r²SCAN, without spin–orbit coupling, on the host's own cell, with a k-mesh of 3×3×3, and on the defect's closed shells, with the supercell's 96 sites and one k-point. A closed shell's quasiparticle gives the level with the atoms held, and our own code corrects that for the cell's size, taking its charge as a point. VASP's energy of the relaxation that follows is added where an electron leaves, and subtracted where one arrives. A level that takes several electrons at once is the mean of its steps. These levels weren't converged in the cell's size or checked against measurements, and a d or f level can depend strongly on the functional from which G₀W₀ starts.", "host's_gap_eV": 8.12, "levels": {"(+4/+2)": {"r²SCAN's_level_as_percent_of_HSE06's_gap": 17, "G₀W₀'s_level_above_its_valence_band_eV": 1.41, "as_percent_of_its_gap": 17, "steps": [{"from_charge": 4, "to_charge": 3, "G₀W₀'s_level_with_the_atoms_held_eV": 5.32, "r²SCAN's_relaxation_energy_eV": 2.83, "change_in_a_larger_supercell_eV": -0.19}, {"from_charge": 2, "to_charge": 3, "G₀W₀'s_level_with_the_atoms_held_eV": -0.25, "r²SCAN's_relaxation_energy_eV": 0.99, "change_in_a_larger_supercell_eV": -0.22}]}, "(+2/+1)": {"r²SCAN's_level_as_percent_of_HSE06's_gap": 23, "G₀W₀'s_level_above_its_valence_band_eV": 2.15, "as_percent_of_its_gap": 27, "steps": [{"from_charge": 2, "to_charge": 1, "G₀W₀'s_level_with_the_atoms_held_eV": 5.04, "r²SCAN's_relaxation_energy_eV": 2.85, "change_in_a_larger_supercell_eV": -0.04}]}, "(+1/0)": {"r²SCAN's_level_as_percent_of_HSE06's_gap": 23, "G₀W₀'s_level_above_its_valence_band_eV": 1.91, "as_percent_of_its_gap": 24, "steps": [{"from_charge": 0, "to_charge": 1, "G₀W₀'s_level_with_the_atoms_held_eV": 1.19, "r²SCAN's_relaxation_energy_eV": 0.74, "change_in_a_larger_supercell_eV": -0.02}]}}}}, "HSE06": {"method": {"name": "HSE06 supercell at one k-point, with the atoms relaxed from where r²SCAN left them after a search in PBEsol, and corrected for its size, with r²SCAN's changes of energy in a larger supercell of 252 atoms", "program": "Our DFT code, after the semilocal runs in VASP 6.6.1, with our own scripts for the search, the relaxations and the size correction", "known_error": "As it's run here, against 18 measured levels of s and p elements on a site (13 in Si or Ge), this method was 0.08 eV off on average, or 9% of the gap (36% at worst), and mostly too high, where guessing mid-gap is 32% off. That passed our mark. The tests of the method as it's run here weren't blind: the calculation, and our rules for which values count, were refined after results on those cases had been seen, though nothing was fitted to them."}, "values": {"host_band_gap_eV": 7.25, "stable_charges": [4, 2, 0, -2], "further_charges_may_be_stable": true, "transition_levels": [{"charges": "+4/+2", "above_valence_band_eV": 1.36, "below_conduction_band_eV": 5.88}, {"charges": "+2/0", "above_valence_band_eV": 1.77, "below_conduction_band_eV": 5.47}, {"charges": "0/-2", "above_valence_band_eV": 6.12, "below_conduction_band_eV": 1.13}]}}, "DD-RSH-CAM": {"method": {"name": "DD-RSH-CAM supercell at one k-point, with the atoms relaxed from where r²SCAN left them after a search in PBEsol, and corrected for its size, with r²SCAN's changes of energy in a larger supercell of 252 atoms", "program": "Our DFT code, after the semilocal runs in VASP 6.6.1, with our own scripts for the search, the relaxations and the size correction", "known_error": "As it's run here, against 16 measured levels of s and p elements on a site (13 in Si or Ge), this method was 0.10 eV off on average, or 10% of the gap (42% at worst), and mostly too high, where guessing mid-gap is 31% off. That passed our mark. It gave no value for 2 more. The tests of the method as it's run here weren't blind: the calculation, and our rules for which values count, were refined after results on those cases had been seen, though nothing was fitted to them."}, "values": {"host_band_gap_eV": 8.89, "stable_charges": [4, 2, 0, -2], "further_charges_may_be_stable": true, "transition_levels": [{"charges": "+4/+2", "above_valence_band_eV": 2.42, "below_conduction_band_eV": 6.47}, {"charges": "+2/0", "above_valence_band_eV": 2.81, "below_conduction_band_eV": 6.09}, {"charges": "0/-2", "above_valence_band_eV": 7.32, "below_conduction_band_eV": 1.57}]}}}, "formation_energy_from_the_elements_in_mid_gap": {"about": "The guest comes from its element at 0 K, and any atom that it replaces returns to its own, so no compound limits their chemical potentials. The Fermi level is in the middle of HSE06's gap, and each method has its own lowest charge there. The elements have r²SCAN's structures and magnetic orders in each method, but for weak moments and moves worth under 0.05 eV, and any change that r²SCAN found in a larger supercell is added in each. Unless it's noted otherwise, the r²SCAN and rev-vdW-DF2 values are VASP's, shifted by our DFT code's difference from it on single points in r²SCAN. The HSE06 value comes from the same code and supercells as its levels, with no dispersion forces. The rev-vdW-DF2 value comes from single points in VASP on r²SCAN's structures and spins, at each charge within 0.5 eV of the lowest in r²SCAN. HSE06's and rev-vdW-DF2's formation energies haven't been checked against measurements.", "r²SCAN": {"program": "VASP, shifted towards our DFT code", "charge": 0, "energy_eV": 5.72}, "HSE06": {"program": "our DFT code", "charge": 0, "energy_eV": 5.58, "by_charge_with_fermi_level_at_valence_band_top_eV": {"+4": -0.69, "+2": 2.04, "0": 5.58, "−2": 17.82}}, "rev-vdW-DF2": {"program": "VASP, shifted towards our DFT code", "charge": 0, "energy_eV": 5.72}, "agreement": {"on_the_sign": "they agree", "spread_eV": 0.14, "spread_as_percent_of_the_mean_size": 2}}, "explaining_quantities": {"about": "These are for the first supercell, and the charges that came out stable, except those whose energy is only an estimate. Each functional relaxes from the last one's structure, and stops once it's predicted to gain under 8 meV more (16 in r²SCAN, after its first step), so distances may be a few hundredths of an Å off its own minimum, or still the last one's. One k-point can split bonds that should be equal, by as much as 6% for a soft centre in a narrow gap, and so a splitting of that size doesn't show a real distortion. A guest's move off its site may be false too. Orbitals are Kohn–Sham ones at the supercell's one k-point, which misses the band edges, and count from that functional's own valence-band top with no correction for the cell's charge, so they aren't transition levels. The nearest atoms needn't all be bonded.", "host_band_edges_on_r²SCAN's_structure_with_the_mean_potentials_aligned": {"r²SCAN": {"valence_band_top_eV": 0.0, "conduction_band_bottom_eV": 5.95}, "HSE06": {"valence_band_top_eV": -0.82, "conduction_band_bottom_eV": 6.43}}, "host_static_permittivity_in_r²SCAN_principal_values": [11.6, 11.6, 11.6], "r²SCAN": {"moments_and_shares": "within VASP's atomic spheres", "nearest_atoms_of_the_replaced_atom_Å": {"Si": [1.63]}, "by_charge": {"+4": {"nearest_atoms_Å": {"O": [1.63, 1.64]}, "guest_off_its_site_Å": 1.07, "largest_move_of_a_host_atom_Å": 0.99, "the_cell's_moment_μB": 0, "highest_filled_orbital": {"eV": 0.59, "percent_on_the_guest": 43}, "lowest_empty_orbital": {"eV": 4.28, "percent_on_the_guest": 28}}, "+2": {"nearest_atoms_Å": {"O": [1.7], "Si": [2.11]}, "guest_off_its_site_Å": 0.79, "largest_move_of_a_host_atom_Å": 0.67, "the_cell's_moment_μB": 0, "highest_filled_orbital": {"eV": 0.18, "percent_on_the_guest": 29}, "lowest_empty_orbital": {"eV": 3.4, "percent_on_the_guest": 37}}, "+1": {"nearest_atoms_Å": {"Si": [2.06], "Hf": [2.42, 2.53]}, "guest_off_its_site_Å": 0.14, "largest_move_of_a_host_atom_Å": 0.47, "the_cell's_moment_μB": 1, "moment_on_the_guest_μB": 0.49, "highest_filled_orbital": {"eV": 0.2, "percent_on_the_guest": 31}, "lowest_empty_orbital": {"eV": 1.27, "percent_on_the_guest": 62}}, "0": {"no_atom_moved_in_this_functional": true, "nearest_atoms_Å": {"Si": [1.97]}, "guest_off_its_site_Å": 0.11, "largest_move_of_a_host_atom_Å": 0.36, "the_cell's_moment_μB": 0, "highest_filled_orbital": {"eV": 1.01, "percent_on_the_guest": 58}, "lowest_empty_orbital": {"eV": 5.91, "percent_on_the_guest": 0}}, "-2": {"nearest_atoms_Å": {"Hf": [2.36, 2.46], "O": [2.54, 2.75, 2.76, 2.76, 2.91, 2.91]}, "guest_off_its_site_Å": 0.25, "largest_move_of_a_host_atom_Å": 0.94, "the_cell's_moment_μB": 0, "highest_filled_orbital": {"eV": 3.19, "percent_on_the_guest": 0}, "lowest_empty_orbital": {"eV": 5.98, "percent_on_the_guest": 0}}}}, "HSE06": {"moments_and_shares": "Hirshfeld's and Voronoi's, in our DFT code", "nearest_atoms_of_the_replaced_atom_Å": {"Si": [1.62]}, "by_charge": {"+4": {"nearest_atoms_Å": {"O": [1.61, 1.62]}, "guest_off_its_site_Å": 1.06, "largest_move_of_a_host_atom_Å": 0.99, "the_cell's_moment_μB": 0, "highest_filled_orbital": {"eV": 0.79}, "lowest_empty_orbital": {"eV": 5.68, "percent_on_the_guest": 37}}, "+2": {"nearest_atoms_Å": {"O": [1.67]}, "guest_off_its_site_Å": 0.78, "largest_move_of_a_host_atom_Å": 0.7, "the_cell's_moment_μB": 0, "highest_filled_orbital": {"eV": 0.37, "percent_on_the_guest": 38}, "lowest_empty_orbital": {"eV": 4.93, "percent_on_the_guest": 42}}, "0": {"nearest_atoms_Å": {"Si": [1.98], "Hf": [2.36, 2.46]}, "guest_off_its_site_Å": 0.1, "largest_move_of_a_host_atom_Å": 0.38, "the_cell's_moment_μB": 0, "highest_filled_orbital": {"eV": 1.33, "percent_on_the_guest": 62}, "lowest_empty_orbital": {"eV": 7.16, "percent_on_the_guest": 5}}, "-2": {"nearest_atoms_Å": {"Hf": [2.36, 2.46], "O": [2.53, 2.73, 2.74, 2.77, 2.91, 2.91]}, "guest_off_its_site_Å": 0.27, "largest_move_of_a_host_atom_Å": 0.94, "the_cell's_moment_μB": 0, "highest_filled_orbital": {"eV": 3.53, "percent_on_the_guest": 0}, "lowest_empty_orbital": {"eV": 7.27, "percent_on_the_guest": 0}}}}, "DD-RSH-CAM": {"moments_and_shares": "Hirshfeld's and Voronoi's, in our DFT code", "nearest_atoms_of_the_replaced_atom_Å": {"Si": [1.61]}, "by_charge": {"+4": {"nearest_atoms_Å": {"O": [1.59, 1.6]}, "guest_off_its_site_Å": 1.05, "largest_move_of_a_host_atom_Å": 1.0, "the_cell's_moment_μB": 0, "highest_filled_orbital": {"eV": 1.09, "percent_on_the_guest": 49}, "lowest_empty_orbital": {"eV": 7.43, "percent_on_the_guest": 35}}, "+2": {"nearest_atoms_Å": {"O": [1.65]}, "guest_off_its_site_Å": 0.75, "largest_move_of_a_host_atom_Å": 0.71, "the_cell's_moment_μB": 0, "highest_filled_orbital": {"eV": 0.61}, "lowest_empty_orbital": {"eV": 6.66, "percent_on_the_guest": 41}}, "0": {"nearest_atoms_Å": {"Si": [1.99], "Hf": [2.37, 2.46]}, "guest_off_its_site_Å": 0.1, "largest_move_of_a_host_atom_Å": 0.39, "the_cell's_moment_μB": 0, "highest_filled_orbital": {"eV": 1.67, "percent_on_the_guest": 65}, "lowest_empty_orbital": {"eV": 8.79, "percent_on_the_guest": 5}}, "-2": {"nearest_atoms_Å": {"Hf": [2.37, 2.46], "O": [2.53, 2.76, 2.76, 2.77, 2.91, 2.91]}, "guest_off_its_site_Å": 0.25, "largest_move_of_a_host_atom_Å": 0.95, "the_cell's_moment_μB": 0, "highest_filled_orbital": {"eV": 4.09, "percent_on_the_guest": 0}, "lowest_empty_orbital": {"eV": 8.9, "percent_on_the_guest": 0}}}}}, "structure": {"host": {"relaxed_in": "r²SCAN", "relaxed_by": "our DFT code", "origin_choice": 2, "cell": {"a": 6.581, "c": 5.971}, "sites": [["Hf", "4a", 0, 0.75, 0.125], ["Si", "4b", 0, 0.25, 0.375], ["O", "16h", 0, 0.0654, 0.1948]], "starting_structure": "a measured one from the Crystallography Open Database"}, "defect_in_r²SCAN": {"supercell_vectors_Å": [[6.581, -6.581, 5.971], [6.581, 6.581, 5.971], [-6.581, -6.581, 5.971]], "the_16_nearest_atoms_from_the_guest_by_charge_Å": {"+4": [["O", 0.17, 0.88, 1.35], ["O", 0.82, 0.86, -1.14], ["O", 2.52, -0.22, 0.51], ["Si", -1.26, 1.87, 1.35], ["Si", 2.45, 1.02, -0.52], ["O", 0.18, -2.36, 1.32], ["O", -1.29, 2.38, -0.15], ["Hf", -1.21, 1.15, -2.15], ["Hf", -1.05, -2.46, -0.6], ["O", 1.08, -2.33, -1.01], ["O", -1.03, -1.0, -2.37], ["O", -2.28, 0.84, 2.0], ["O", 2.39, 2.24, 0.5], ["Hf", 2.27, -2.34, 0.91], ["O", -2.22, -2.23, 1.26], ["Si", -1.04, -2.31, 2.39]], "+2": [["O", 0.98, 0.87, -1.08], ["Si", -0.73, 1.59, 1.18], ["Hf", -0.81, -2.31, -0.56], ["Hf", -0.95, 1.28, -2.1], ["O", -0.83, -0.86, -2.4], ["O", -0.91, 2.52, -0.1], ["O", 1.29, -2.18, -0.92], ["O", 0.46, -2.24, 1.44], ["O", 2.64, -0.04, 0.68], ["O", 0.47, 1.58, 2.24], ["Si", 2.56, 1.16, -0.38], ["O", -1.96, -2.01, 1.36], ["O", -1.98, 1.23, 2.09], ["Si", -0.77, -2.08, 2.49], ["Hf", 2.52, -2.15, 1.02], ["O", -2.89, 1.16, -1.57]], "+1": [["Si", 0.03, 1.7, 1.17], ["Hf", 0.04, -2.34, -0.61], ["Hf", 0.04, 1.33, -2.16], ["O", 0.04, -0.82, -2.47], ["O", 0.04, 2.62, -0.12], ["O", -1.19, -2.15, 1.37], ["O", 1.25, -2.13, 1.37], ["O", -2.01, 1.3, -1.61], ["O", -1.21, 1.53, 2.15], ["O", 1.28, 1.51, 2.14], ["O", 2.07, 1.29, -1.61], ["O", -2.01, -2.06, -0.96], ["O", 2.08, -2.05, -0.95], ["Si", 0.03, -2.04, 2.44], ["O", -3.17, 0.07, 0.55], ["O", 3.25, 0.06, 0.55]], "0": [["Si", 0.03, 1.59, 1.16], ["Hf", 0.03, -2.28, -0.56], ["Hf", 0.03, 1.31, -2.09], ["O", 0.03, -0.82, -2.46], ["O", 0.04, 2.63, -0.07], ["O", -1.2, -2.18, 1.42], ["O", 1.26, -2.17, 1.42], ["O", -1.2, 1.52, 2.2], ["O", -2.05, 1.34, -1.62], ["O", 1.26, 1.51, 2.19], ["O", 2.1, 1.33, -1.62], ["O", -2.04, -2.1, -0.92], ["O", 2.1, -2.1, -0.92], ["Si", 0.03, -2.05, 2.47], ["O", -3.2, 0.06, 0.58], ["O", 3.26, 0.06, 0.58]], "-2": [["Si", 0.0, 2.01, 1.2], ["Hf", 0.0, -2.26, -0.7], ["Hf", 0.0, 1.18, -2.16], ["O", 0.01, 2.5, -0.4], ["O", 0.0, -0.95, -2.58], ["O", -1.24, 1.3, 2.09], ["O", 1.25, 1.3, 2.09], ["O", 1.24, -2.3, 1.29], ["O", -1.23, -2.3, 1.29], ["O", -2.1, 1.2, -1.78], ["O", 2.11, 1.2, -1.78], ["O", -2.07, -2.21, -1.08], ["O", 2.07, -2.21, -1.07], ["Si", 0.0, -2.22, 2.33], ["O", -3.26, -0.06, 0.43], ["O", 3.26, -0.06, 0.42]]}}}, "notes": {"on all the methods": ["Charges from +4 to −2 were calculated, in a supercell of 96 atoms whose images lie 11.1 Å apart. There, at one mean-value k-point, away from Γ, VASP relaxed 115 defect structures with PBEsol, and then, with r²SCAN, the best at each charge that the defect held. A relaxation stops, often at its first step in the second functional, once it is predicted to gain under 4 meV more in the first or 8 meV in the second (16 after its first step), and that gain is counted. One that runs out of steps may have up to 50 meV left. The size correction (after Kumagai and Oba) uses a static permittivity of 11.6. Of the structures in PBEsol, 68 began from random distortions, at charges of +4, +3, +2, +1, 0, −1 and −2, and three of these came to no usable end. Where PBEsol left other forms near the best there, the lowest few were relaxed in r²SCAN too. Last, nine in PBEsol began from the best structure of a nearby charge. That stage, with its finds carried to nearby charges, lowered the first supercell's own state by 1.38 eV at +4 and 0.45 eV at +3.", "An electron that might trap itself beside it wasn't sought.", "Only the nearest neighbours are listed, so longer bonds may be left out.", "Every value leaves out spin–orbit coupling, which in r²SCAN hardly changes the host's gap.", "The host was relaxed with its symmetry kept. On a coarser k-mesh that both codes took, VASP's gap with the supercell's PAW files differs from our DFT code's in HSE06 by −0.108 eV (−1.5%), and in DD-RSH-CAM by −0.195 eV (−2.2%). The conduction-band bottom is set by our DFT code's gap, so depths below it from VASP's cells would change by as much against VASP's own.", "DD-RSH-CAM's share of exact exchange comes from the electronic permittivity in r²SCAN, and wasn't made self-consistent. Fitted to the screening in the random-phase approximation on r²SCAN's bands, its inverse range is 1.49 Å⁻¹.", "The search can still miss a lower structure. In 91 settled defects of a random sample, twelve further random starting structures at each charge that they held lowered the least energy at some Fermi level by over 0.1 eV in 11, in r²SCAN's first supercell. The median of those falls was 0.4 eV (17% of the gap), and the largest 1.9 eV. Counting unstable charges too, 27 of 424 states fell by over 0.1 eV. This record's values include no such further random structures.", "At a charge of +3, the stage with random starts replaced the search's earlier state, for a gain of under 0.5 eV. That earlier state didn't go on to any larger supercell or hybrid, where it could be the lower. ", "To scale any error here, 0.1 eV is 1.4% of this crystal's gap in HSE06. The tests and other runs of ours that the methods' notes cite mostly used earlier builds of the programs."], "on r²SCAN": ["Aligned by the mean electrostatic potential, HSE06's valence-band top lies 0.82 eV below r²SCAN's, and its conduction-band bottom 0.48 eV above r²SCAN's, whose gap is 5.95 eV with the supercell's settings. Unless it is said below, a deep level stays put while those edges move, so its depth changes by that edge's shift.", "With r²SCAN, VASP also relaxed the states that are stable or nearly so in a larger supercell, of 252 atoms whose images lie 14.5 Å apart, and corrected them likewise. That changed their energies by +0.35 eV at +4, +0.16 eV at +3, −0.06 eV at +2, −0.09 eV at +1, −0.11 eV at 0, −0.09 eV at −1 and −0.04 eV at −2. The results include those changes, while the structures and the relaxation that follows a capture are the first cell's. Any other charge takes the change of the nearest one that was repeated. Counting from the valence-band top, the first cell alone gave (+4/+2) at 1.45 eV; (+2/0) at 1.69 eV; (0/−2) at 6.02 eV. A still larger cell might move (+4/+2) and the formation energy by up to as much again, either way.", "The level (+4/+2) takes more than one electron at once (negative U), and there the charge +3 lies 0.50 eV higher. The level (0/−2) takes more than one electron at once (negative U), and there the charge −1 lies 0.46 eV higher.", "At a charge of +1, with one unpaired electron and 62% of the atoms' spin on one S, it has 1 Si at 2.06 Å and 2 Hf at 2.42 to 2.53 Å, where O had 1 Si at 1.62 Å and 2 Hf at 2.12 to 2.26 Å. At a charge of +2, it has 1 O at 1.70 Å, where O had 1 Si at 1.62 Å and 2 Hf at 2.12 to 2.26 Å (of which 2 Hf are now 2.51 to 2.63 Å away and 1 Si is now 2.11 Å away), and lies 0.8 Å off the site. At a charge of +4, it has 2 O at 1.64 Å, where O had 1 Si at 1.62 Å and 2 Hf at 2.12 to 2.26 Å (of which 2 Hf are now 2.73 Å away and 1 Si is now 2.63 Å away), and lies 1.1 Å off the site, and one Si atom has moved 1.0 Å away from the defect's site.", "At a charge of +4 the defect can capture an electron from the conduction-band bottom, which frees 5.50 eV. The atoms then move, by 4.8 amu^½ Å in mass-weighted distance, and give 2.83 eV to phonons, so the emission peaks at 2.68 eV. Of that relaxation, 0.33 eV is the correction for the cell's size, mostly for the ions' polarisation beyond it. The motion and its forces are only those within the cell. By the forces that set off that motion, the phonons' mean energy is 52 meV, and so the Huang–Rhys factor is 54. That makes the band 0.90 eV wide at half its height in the cold, and 1.03 eV at 300 K. The two states' parabolas cross 0.63 eV up, which is the classical barrier to capture without light. Any error in HSE06's gap passes into these energies. This capture is at the level (+4/+3), 1.74 eV above the valence-band top and 5.50 eV below the conduction-band bottom. That isn't among the levels above, since the state at a charge of +3 misses being stable by 0.50 eV where it comes nearest. In that state, with one unpaired electron and 56% of the atoms' spin on one S, it has 1 O at 1.65 Å, where O had 1 Si at 1.62 Å and 2 Hf at 2.12 to 2.26 Å (of which 2 Hf are now 2.57 to 2.62 Å away and 1 Si is now 2.56 Å away), and lies 0.7 Å off the site, and one Si atom has moved 1.0 Å away from the defect's site. Stiff modes rule the phonons' mean energy, so the Huang–Rhys factor is a lower bound. The electron is taken from its band's edge, though by this method it first traps itself in this crystal, by 0.55 eV, which would lower the zero-phonon line by as much. In our tests of an earlier version of this method in GaN, emission peaks were 0.15 to 0.9 eV too low, or 4 to 26% of its gap.", "At a charge of +2 at least one starting structure didn't settle, or moved atoms too far out for this cell, and is left out. The search stops at a charge of +4, though the defect may have more electrons to lose. So a level may be missing, and the formation energy too high where the Fermi level is low.", "O₂ is taken as no richer than at 1000 K and 1 bar, and all else is at 0 K. With the Fermi level less than 0.81 eV above the valence-band top its energy is below zero, so it would form until it had pushed the Fermi level back.", "The size correction reaches 2.4 eV in the first supercell, so the energy at a charge of +4 is less sure. The charge +1 is stable by only 0.01 eV, which is within this method's error, so it may not be stable at all. HSE06 often makes so wide a gap too narrow, by a few tenths of an eV or, in the widest, by over 2 eV, so levels may lie further from one edge or both than is given, and one just inside the true gap may be missed. The edges' error also passes into the formation energies of charged states, and of those with a shallow or localised carrier.", "The chemical potentials rest on energies at 0 K in r²SCAN, by our DFT code, of the elements, the host and any competing phases, each relaxed within its symmetry and searched for lower magnetic states in small cells. Those phases were picked from lists of known and predicted crystals by earlier calculations and learned potentials' estimates, so one may have been missed. Unmeasured cells that seem to be only the host with a little of the guest weren't counted.", "The formation energy depends only on the difference between the two chemical potentials, and other pairs may give the same.", "Between the charges 0 and −2 this S's Bader charge changes by only 0.14 e, so the carriers that make that difference probably lie mostly on the host's atoms."], "on HSE06": ["Our DFT code then relaxed the perfect cell and seven of the defect's structures in HSE06, on the same lattice. The perfect cell's atoms moved by up to 0.01 Å, which gained 0.07 eV, and the defect's structures were given the same moves beforehand. The valence-band top and the gap of 7.24 eV are HSE06's by our DFT code for the crystal's own cell, whose atoms were relaxed likewise, but on a k-mesh and with its symmetry kept. That hardly changed the gap.", "At each structure's end our DFT code searched for a lower electronic state, with the net spin free. The atoms were held in that search, so it can miss a state that is lower only once they have moved. For the states that count it found none more than 0.03 eV lower.", "With r²SCAN, VASP also relaxed the states that are stable or nearly so in a larger supercell, of 252 atoms whose images lie 14.5 Å apart, and corrected them likewise. That changed their energies by +0.35 eV at +4, +0.16 eV at +3, −0.06 eV at +2, −0.09 eV at +1, −0.11 eV at 0, −0.09 eV at −1 and −0.04 eV at −2. HSE06 wasn't run in that cell, and its energies at those charges are given the same changes. A still larger cell might move a level by up to as much again, either way. Any other charge takes the change of the nearest one that was repeated.", "As the Fermi level rises through the gap, the defect's charge goes from +4 to +2, then 0, then −2. (+4/+2) lies 1.36 eV above the valence-band top and 5.88 eV below the conduction-band bottom. It takes more than one electron at once (negative U), and there the charge +3 lies 0.63 eV higher. (+2/0) lies 1.77 eV above the valence-band top and 5.47 eV below the conduction-band bottom. It takes more than one electron at once (negative U), and there the charge +1 lies 0.20 eV higher. (0/−2) lies 6.12 eV above the valence-band top and 1.13 eV below the conduction-band bottom. It takes more than one electron at once (negative U), and there the charge −1 lies 0.55 eV higher.", "Counting from the valence-band top, the study from r²SCAN's energies, in the same gap, has (+4/+2) at 1.25 eV; (+2/+1) at 1.66 eV; (+1/0) at 1.67 eV; (0/−2) at 6.05 eV.", "At a charge of 0, it has 1 Si at 1.98 Å and 2 Hf at 2.36 to 2.46 Å, where O had 1 Si at 1.62 Å and 2 Hf at 2.12 to 2.26 Å. At a charge of +2, it has 1 O at 1.67 Å, where O had 1 Si at 1.62 Å and 2 Hf at 2.12 to 2.26 Å (of which 2 Hf are now 2.51 to 2.63 Å away and 1 Si is now 2.11 Å away), and lies 0.8 Å off the site. At a charge of +4, it has 2 O at 1.62 Å, where O had 1 Si at 1.62 Å and 2 Hf at 2.12 to 2.26 Å (of which 2 Hf are now 2.72 Å away and 1 Si is now 2.63 Å away), and lies 1.1 Å off the site, and one Si atom has moved 1.0 Å away from the defect's site.", "The defect's own relaxation in HSE06 gained 0.03 eV at +4, 0.03 eV at +3, 0.03 eV at +2, 0.02 eV at +1, 0.01 eV at 0, 0.02 eV at −1 and 0.02 eV at −2.", "The following capture's numbers are only for information, and aren't settled, since one of its two states isn't counted as stable. At a charge of +2 the defect can capture an electron from the conduction-band bottom, which frees 5.27 eV. The atoms then move, by 7.0 amu^½ Å in mass-weighted distance, and give 2.86 eV to phonons, so the emission peaks at 2.41 eV. Of that relaxation, 0.36 eV is the correction for the cell's size, mostly for the ions' polarisation beyond it. The motion and its forces are only those within the cell. By the forces that set off that motion, the phonons' mean energy is 65 meV, and so the Huang–Rhys factor is 44. That makes the band 1.02 eV wide at half its height in the cold, and 1.10 eV at 300 K. The two states' parabolas cross 0.51 eV up, which is the classical barrier to capture without light. Any error in HSE06's gap passes into these energies. This capture is at the level (+2/+1), 1.98 eV above the valence-band top and 5.27 eV below the conduction-band bottom. That isn't among the levels above, since the state at a charge of +1 misses being stable by 0.20 eV where it comes nearest. In that state, with one unpaired electron and 68% of the atoms' spin on one S, it has 1 Si at 2.06 Å and 2 Hf at 2.43 to 2.53 Å, where O had 1 Si at 1.62 Å and 2 Hf at 2.12 to 2.26 Å.", "At a charge of +2 at least one starting structure didn't settle, or moved atoms too far out for this cell, and is left out. The search stops at a charge of +4, though the defect may have more electrons to lose. So a level may be missing where the Fermi level is low.", "HSE06 often makes so wide a gap too narrow, by a few tenths of an eV or, in the widest, by over 2 eV, so levels may lie further from one edge or both than is given, and one just inside the true gap may be missed."], "on DD-RSH-CAM": ["Our DFT code then relaxed the perfect cell and seven of the defect's structures in DD-RSH-CAM, on the same lattice. The perfect cell's atoms moved by up to 0.01 Å, which gained 0.30 eV, and the defect's structures were given the same moves beforehand. The valence-band top and the gap of 8.89 eV are DD-RSH-CAM's by our DFT code for the crystal's own cell, whose atoms were relaxed likewise, but on a k-mesh and with its symmetry kept. That narrowed the gap by 0.03 eV. DD-RSH-CAM's share of exact exchange falls from 100% at short range to 27% at long range, which is the inverse of the crystal's electronic permittivity, and is half way between at 0.3 Å. Where a band edge is made of d levels whose shell isn't full, DD-RSH-CAM's gap can be far too wide: by 1 to 3 eV in the monoxides from MnO to NiO (Liu et al., 2020, J. Phys.: Condens. Matter 32, 015502). In our tests it is 0.7 eV too wide in TiO₂, whose shell is empty, and in LiCoO₂, whose cobalt has no moment, it is 6.5 eV where HSE06 gives 4.2.", "At each structure's end our DFT code searched for a lower electronic state, with the net spin free. The atoms were held in that search, so it can miss a state that is lower only once they have moved. For the states that count it found none more than 0.03 eV lower.", "With r²SCAN, VASP also relaxed the states that are stable or nearly so in a larger supercell, of 252 atoms whose images lie 14.5 Å apart, and corrected them likewise. That changed their energies by +0.35 eV at +4, +0.16 eV at +3, −0.06 eV at +2, −0.09 eV at +1, −0.11 eV at 0, −0.09 eV at −1 and −0.04 eV at −2. DD-RSH-CAM wasn't run in that cell, and its energies at those charges are given the same changes. A still larger cell might move a level by up to as much again, either way. Any other charge takes the change of the nearest one that was repeated.", "As the Fermi level rises through the gap, the defect's charge goes from +4 to +2, then 0, then −2. (+4/+2) lies 2.42 eV above the valence-band top and 6.47 eV below the conduction-band bottom. It takes more than one electron at once (negative U), and there the charge +3 lies 0.73 eV higher. (+2/0) lies 2.81 eV above the valence-band top and 6.09 eV below the conduction-band bottom. It takes more than one electron at once (negative U), and there the charge +1 lies 0.24 eV higher. (0/−2) lies 7.32 eV above the valence-band top and 1.57 eV below the conduction-band bottom. It takes more than one electron at once (negative U), and there the charge −1 lies 0.55 eV higher.", "Counting from the valence-band top, the study from r²SCAN's energies, in HSE06's gap of 7.2 eV, has (+4/+2) at 1.25 eV; (+2/+1) at 1.66 eV; (+1/0) at 1.67 eV; (0/−2) at 6.05 eV. That puts (+4/+2) 6.00 eV, (+2/+1) 5.59 eV, (+1/0) 5.57 eV and (0/−2) 1.19 eV below HSE06's conduction-band bottom.", "At a charge of 0, it has 1 Si at 1.99 Å and 2 Hf at 2.37 to 2.46 Å, where O had 1 Si at 1.61 Å and 2 Hf at 2.13 to 2.26 Å. At a charge of +2, it has 1 O at 1.65 Å, where O had 1 Si at 1.61 Å and 2 Hf at 2.13 to 2.26 Å (of which 2 Hf are now 2.53 to 2.61 Å away and 1 Si is now 2.10 Å away), and lies 0.7 Å off the site, and one O atom has moved 0.7 Å towards the defect's site. At a charge of +4, it has 2 O at 1.60 Å, where O had 1 Si at 1.61 Å and 2 Hf at 2.13 to 2.26 Å (of which 2 Hf are now 2.70 to 2.74 Å away and 1 Si is now 2.61 Å away), and lies 1.0 Å off the site, and one Si atom has moved 1.0 Å away from the defect's site.", "The defect's own relaxation in DD-RSH-CAM gained 0.08 eV at +4, 0.06 eV at +3, 0.06 eV at +2, 0.02 eV at +1, 0.02 eV at 0, 0.01 eV at −1 and 0.02 eV at −2.", "The following capture's numbers are only for information, and aren't settled, since one of its two states isn't counted as stable. At a charge of +2 the defect can capture an electron from the conduction-band bottom, which frees 5.85 eV. The atoms then move, by 7.0 amu^½ Å in mass-weighted distance, and give 2.97 eV to phonons, so the emission peaks at 2.87 eV. Of that relaxation, 0.36 eV is the correction for the cell's size, mostly for the ions' polarisation beyond it. The motion and its forces are only those within the cell. By the forces that set off that motion, the phonons' mean energy is 66 meV, and so the Huang–Rhys factor is 45. That makes the band 1.04 eV wide at half its height in the cold, and 1.13 eV at 300 K. The two states' parabolas cross 0.69 eV up, which is the classical barrier to capture without light. Any error in DD-RSH-CAM's gap passes into these energies. This capture is at the level (+2/+1), 3.05 eV above the valence-band top and 5.85 eV below the conduction-band bottom. That isn't among the levels above, since the state at a charge of +1 misses being stable by 0.24 eV where it comes nearest. In that state, with one unpaired electron and 72% of the atoms' spin on one S, it has 1 Si at 2.07 Å and 2 Hf at 2.44 to 2.54 Å, where O had 1 Si at 1.61 Å and 2 Hf at 2.13 to 2.26 Å.", "At a charge of +2 at least one starting structure didn't settle, or moved atoms too far out for this cell, and is left out. The search stops at a charge of +4, though the defect may have more electrons to lose. So a level may be missing where the Fermi level is low."]}, "run_times": ["HSE06 single point, with a search for lower states, in our DFT code, 2 runs (96 atoms): 658 to 1,456 s each on 8 vCPUs (AMD EPYC, Intel Xeon).", "HSE06 relaxation, with a search for lower states, in our DFT code, 8 runs (96 atoms): 410 to 2,058 s each on 8 vCPUs (AMD EPYC, Intel Xeon).", "HSE06 band edges of the host in our DFT code (12 atoms): 18 s on 16 vCPUs (AMD EPYC).", "HSE06 relaxation of the host's own cell in our DFT code (12 atoms): 39 s on 8 vCPUs (AMD EPYC).", "HSE06 band edges of the host in our DFT code (12 atoms): 88 s on 8 vCPUs (Intel Xeon).", "DD-RSH-CAM single point, with a search for lower states, in our DFT code, 2 runs (96 atoms): 839 to 1,423 s each on 8 vCPUs (AMD EPYC, Intel Xeon).", "DD-RSH-CAM relaxation, with a search for lower states, in our DFT code, 8 runs (96 atoms): 620 to 4,701 s each on 8 vCPUs (AMD EPYC, Intel Xeon).", "DD-RSH-CAM band edges of the host in our DFT code (12 atoms): 33 s on 16 vCPUs (AMD EPYC).", "DD-RSH-CAM relaxation of the host's own cell in our DFT code (12 atoms): 637 s on 8 vCPUs (Intel Xeon).", "DD-RSH-CAM band edges of the host in our DFT code (12 atoms): 148 s on 8 vCPUs (Intel Xeon).", "HSE06 single point of a reference in our DFT code, 2 runs (2 to 32 atoms): 10 to 114 s each on 8 vCPUs (AMD EPYC).", "r²SCAN single point, with a search for lower states, in our DFT code, 6 runs (96 atoms): 58 to 199 s each on 8 vCPUs (AMD EPYC, Intel Xeon).", "r²SCAN single point of a reference in our DFT code, 2 runs (2 to 32 atoms): 9 to 12 s each on 8 vCPUs (AMD EPYC).", "G₀W₀ of the host in our DFT code (12 atoms): 10 s on 16 vCPUs (AMD EPYC).", "G₀W₀ of a doped supercell in our DFT code, 3 runs (96 atoms): 89 to 99 s each on 16 vCPUs (Intel Xeon)."]}